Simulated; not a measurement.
{"formula": "Mg2Sn2As3P", "space_group": "C2", "property": "point defect", "of": {"defect": "Mg vacancy"}, "method": {"name": "DD-RSH-CAM supercell at one k-point, with the atoms held where r²SCAN+rVV10 left them after a search in PBEsol, and corrected for its size", "program": "VASP 6.6.1, with our DFT code for the band gap and the permittivities, and pydefect 0.10.1 for the correction", "known_error": "This sort of defect wasn't checked systematically, but donors' levels deeper than 0.1 eV were 0.4 eV from measured ones on average, and anion vacancies' 0.2 eV."}, "notes": ["Charges from +2 to −2 were calculated, in a supercell of 48 atoms whose images lie 11.2 Å apart. There, at one mean-value k-point, away from Γ, VASP relaxed 36 defect structures with PBEsol, and then, with r²SCAN+rVV10, the best at each charge that the defect held. A relaxation stops, often at its first step in the second functional, once it is predicted to gain under 4 meV more in the first or 8 meV in the second, and that gain is counted. One that runs out of steps may have up to 50 meV left. The size correction (after Kumagai and Oba) uses a static permittivity of 11.3 to 12.2 by axis.", "At a charge of 0 or above, the vacancy's holes can bond the anions around it in many ways. So further starting structures brought those anions together, or moved one towards the empty site. The most promising new structures, if any, were also relaxed in r²SCAN+rVV10, and count where it finds them clearly lower. A still lower one isn't ruled out.", "The remaining notes are on the crystal's structure and ground state.", "The gap in r²SCAN+rVV10 is typically 20 to 30% too narrow, by our tests."], "caution": "Some of these results are doubtful; see the notes after them.", "structure": {"cell": {"a": 13.186, "b": 6.044, "c": 6.004, "beta": 116.86}, "sites": [["Mg", "4c", 0.121, 0, 0.8629], ["Sn", "4c", 0.1242, 0.5105, 0.3777], ["As", "2a", 0, 0.2578, 0], ["As", "4c", 0.2502, 0.2579, 0.7533], ["P", "2b", 0, 0.7493, 0.5]], "relaxed_in": "r²SCAN+rVV10", "starting_structure": "a calculated one from the Open Quantum Materials Database"}, "values": {"host_band_gap_eV": 1.64, "stable_charges": [2, 1, 0, -2], "further_charges_may_be_stable": true, "transition_levels": [{"charges": "+2/+1", "above_valence_band_eV": 0.52, "below_conduction_band_eV": 1.12}, {"charges": "+1/0", "above_valence_band_eV": 0.7, "below_conduction_band_eV": 0.94}, {"charges": "0/-2", "above_valence_band_eV": 0.8, "below_conduction_band_eV": 0.84}]}, "ground_state": {"method": "r²SCAN+rVV10", "program": "our DFT code", "energy_above_hull_meV_per_atom": 2, "magnetic_order": "none"}, "notes_on_the_results": {"notes": ["VASP then ran DD-RSH-CAM on five of the defect's structures and on the perfect cell, with the atoms held. Those are the states that were stable in r²SCAN or might become so, and the hybrid hasn't tested any other charge. The valence-band top is the perfect cell's highest level, moved by r²SCAN's step from its k-point to the true top, and the gap of 1.6 eV is DD-RSH-CAM's by our DFT code. These values leave out spin–orbit coupling, which narrows the ground state's gap by 0.05 eV. DD-RSH-CAM's share of exact exchange falls from 100% at short range to 11% at long range, which is the inverse of the crystal's electronic permittivity, and is half way between at 0.4 Å.", "As the Fermi level rises through the gap, the defect's charge goes from +2 to +1, then 0, then −2. (+2/+1) lies 0.52 eV above the valence-band top and 1.12 eV below the conduction-band bottom. (+1/0) lies 0.70 eV above the valence-band top and 0.94 eV below the conduction-band bottom. (0/−2) lies 0.80 eV above the valence-band top and 0.84 eV below the conduction-band bottom. It takes more than one electron at once, but there the charge −1 lies 0.01 eV higher, so near that a negative U isn't shown.", "Counting from the valence-band top, the study from r²SCAN+rVV10's energies, in HSE06's gap of 1.5 eV, has (+2/+1) at 0.25 eV; (+1/0) at 0.55 eV; (0/−2) at 0.69 eV. That puts (+2/+1) 1.23 eV, (+1/0) 0.94 eV and (0/−2) 0.79 eV below HSE06's conduction-band bottom.", "At a charge of −2, its nearest P (at first 2.54 Å away) moves about 0.2 Å inwards, and its 3 nearest As (at first 2.61 Å away) move about 0.3 Å inwards. At a charge of 0, one As atom nearby moves 2.5 Å, into the empty site, and then has 1 P at 2.44 Å and 2 As at 2.51 to 2.54 Å. At a charge of +1, with one unpaired electron and 56% of the atoms' spin on two Sn and one As, one As atom nearby moves 2.5 Å, into the empty site, and then has 1 P at 2.43 Å and 2 As at 2.51 to 2.54 Å. At a charge of +2, one P atom nearby moves 2.6 Å, into the empty site, and then has 3 As at 2.38 to 2.42 Å.", "At a charge of 0 and +1 it has in effect become As on Mg's site beside a vacancy of As. At a charge of +2 it has in effect become P on Mg's site beside a vacancy of P. No barrier to that change was calculated, so a plain vacancy may persist, with other levels. Only the nearest neighbours are listed, so longer bonds may be left out.", "The charge +1 is stable by only 0.09 eV, which is within this method's error, so it may not be stable at all."]}, "run_times": {"this_property": ["Our DFT code, r²SCAN DFPT permittivity and Born charges with their ground state (8 atoms, 120 k-points, 8×8×8 k-mesh for the density and further k-points of its own for the field's response): 5.4 min on 16 vCPUs (Intel Xeon).", "Our DFT code, RPA@r²SCAN dielectric matrix at one q-point with its ground state (8 atoms, 4 k-points, 890 empty bands, 150 eV screening cutoff): 21 s on 16 vCPUs (AMD EPYC).", "Our DFT code, DD-RSH-CAM single point (8 atoms, 75 k-points): 1.8 min on 16 vCPUs (AMD EPYC).", "Our DFT code, DD-RSH-CAM's screened stand-in single point with band energies (8 atoms, 75 k-points, bands at 3 k-points): 2.5 min on 16 vCPUs (AMD EPYC).", "Our DFT code, r²SCAN single point, 2 runs (8 atoms): 10 s (50 k-points) and 17 s (200 k-points) on 4 vCPUs (AMD EPYC).", "Our DFT code, r²SCAN single point with band energies, 3 runs (8 atoms): from 8 s (50 k-points, bands at 5 k-points) to 20 s (50 k-points, bands at 106 k-points) on 4 vCPUs (AMD EPYC), summing to 47 s.", "Our DFT code, HSE06 single point with band energies (8 atoms, 75 k-points, bands at 3 k-points): 2.0 min on 16 vCPUs (AMD EPYC).", "Our DFT code, r²SCAN DFPT Γ-point phonons, permittivity and Born charges with their ground state (8 atoms, 120 k-points, 8×8×8 k-mesh for the density and further k-points of its own for the field's response): 2.8 min on 16 vCPUs (AMD EPYC).", "pydefect, finite-size charge corrections, 32 runs: 2 to 3 s each on 4 vCPUs (AMD EPYC), summing to 82 s.", "Its runs, timed or not, include those on the perfect crystal, and the semilocal search for the defect's structures."]}}